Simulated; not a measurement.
{"formula": "Sr5Ga6O14", "space_group": "P2_1/c", "property": "point defect", "of": {"defect": "interstitial H"}, "method": {"name": "HSE06 supercell at one k-point, with the atoms held where r²SCAN left them after a search in PBEsol, and corrected for its size", "program": "VASP 6.6.1, with our DFT code for the band gap and the permittivities, and pydefect 0.10.1 for the correction", "known_error": "Hydrogen's levels were 0.09 eV from measured ones on average in eight semiconductors, though in wide gaps it came out deep where a shallow state is also seen."}, "notes": ["Charges from +1 to −1 were calculated, in a supercell of 100 atoms whose images lie 11.6 Å apart. There, at one mean-value k-point, away from Γ, VASP relaxed eleven defect structures with PBEsol, and then, with r²SCAN, the best at each charge that the defect held. A relaxation stops, often at its first step in the second functional, once it is predicted to gain under 4 meV more in the first or 8 meV in the second, and that gain is counted. One that runs out of steps may have up to 50 meV left. The size correction (after Kumagai and Oba) uses a static permittivity of 8.2 to 12.2 by axis.", "Only its likeliest places were calculated, so a lower one may have been missed. Only the nearest neighbours are listed, so longer bonds may be left out.", "The remaining notes are on the crystal's structure and ground state.", "The measured crystal that matches it was made under high pressure, and may be only metastable at normal pressure.", "The gap in r²SCAN is typically 20 to 30% too narrow, by our tests."], "caution": "Some of these results are doubtful; see the notes after them.", "structure": {"cell": {"a": 8.156, "b": 8.191, "c": 10.894, "beta": 92.33}, "sites": [["Sr", "2a", 0, 0, 0], ["Sr", "4e", 0.1593, 0.09, 0.469], ["Sr", "4e", 0.4083, 0.7477, 0.0026], ["Ga", "4e", 0.1043, 0.7287, 0.7394], ["Ga", "4e", 0.2688, 0.0862, 0.753], ["Ga", "4e", 0.3867, 0.0598, 0.2122], ["O", "4e", 0.1015, 0.1816, 0.8377], ["O", "4e", 0.1058, 0.7208, 0.9056], ["O", "4e", 0.1633, 0.5774, 0.1618], ["O", "4e", 0.228, 0.5819, 0.6515], ["O", "4e", 0.3369, 0.2381, 0.6387], ["O", "4e", 0.4133, 0.0586, 0.3771], ["O", "4e", 0.4243, 0.0104, 0.8654]], "relaxed_in": "r²SCAN", "starting_structure": "a measured one from the Crystallography Open Database"}, "values": {"host_band_gap_eV": 4.76, "stable_charges": [1, -1], "transition_levels": [{"charges": "+1/-1", "above_valence_band_eV": 3.81, "below_conduction_band_eV": 0.96}]}, "ground_state": {"method": "r²SCAN", "program": "our DFT code", "energy_above_hull_meV_per_atom": 4, "magnetic_order": "none"}, "notes_on_the_results": {"notes": ["VASP then ran HSE06 on four of the defect's structures and on the perfect cell, with the atoms held. Those are the states that were stable in r²SCAN or might become so, and the hybrid hasn't tested any other charge. The valence-band top is the perfect cell's highest level, moved by r²SCAN's step from its k-point to the true top, and the gap of 4.8 eV is HSE06's by our DFT code.", "As the Fermi level rises through the gap, the defect's charge goes from +1 to −1. (+1/−1) lies 3.81 eV above the valence-band top and 0.96 eV below the conduction-band bottom. It takes more than one electron at once (negative U), and there the charge 0 lies 0.91 eV higher by a hydrogen-like estimate.", "Counting from the valence-band top, the study from r²SCAN's energies, in the same gap, has (+1/−1) at 3.64 eV.", "At a charge of +1, it has 2 O at 1.16 to 1.32 Å. At a charge of −1, it has 1 Ga at 1.76 Å and 1 Sr at 2.45 Å.", "HSE06 often makes so wide a gap too narrow, by a few tenths of an eV or, in the widest, by over 2 eV, so levels may lie further from one edge or both than is given, and one just inside the true gap may be missed."]}, "run_times": {"this_property": ["Our DFT code, r²SCAN single point (50 atoms, 18 k-points): 12 s on 16 vCPUs (AMD EPYC).", "Our DFT code, HSE06 single point with band energies (50 atoms, 8 k-points, bands at 1 k-point): 2.8 min on 32 vCPUs (AMD EPYC).", "Our DFT code, r²SCAN single point with band energies (50 atoms, 36 k-points, bands at 4 k-points): 19 s on 16 vCPUs (AMD EPYC).", "Our DFT code, r²SCAN DFPT Γ-point phonons, permittivity and Born charges with their ground state (50 atoms, 18 k-points, further k-points of its own for the field's response): 5.1 min on 16 vCPUs (AMD EPYC).", "pydefect, finite-size charge corrections, 16 runs: 2 to 3 s each on 4 vCPUs, summing to 33 s.", "Its runs, timed or not, include those on the perfect crystal, and the semilocal search for the defect's structures."]}}